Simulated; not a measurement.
{"formula": "MgCuP", "space_group": "F-43m", "property": "relaxed structure and formation energy", "method": {"name": "r²SCAN", "program": "dft", "known_error": "On compounds other than oxides and halides in our tests, it missed measured formation enthalpies by 0.06 eV per atom and volumes by 1.6% on average. Its competing phases and elements may have used any of our builds. Put on one zero, their energies agreed within 0.13 meV per atom in nine of ten, but about one magnetic run in fifty ended in another state."}, "notes": ["A learned potential took the relaxation's first steps, and DFT finished it. No distortion of lower symmetry was looked for, except any that an order of spins or orbitals brings, so the crystal may be unstable against one.", "The hull is built from a list of measured and predicted phases of these elements, in the same method. Most of those were relaxed by a learned potential and then loosely by DFT, which in a few left the potential's cell as it was.", "In our tests the cohesive energies of 22 transition metals missed by 0.4 eV per atom on average, and a compound carries its elements' errors in proportion.", "The formation energy is relative to hcp Mg, fcc Cu and black P (measured enthalpies usually start from red P or else from white P, which lies higher).", "The gap in r²SCAN is typically 20 to 30% too narrow, by our tests."], "values": {"formation_energy_eV_per_atom": -0.454, "energy_above_hull_meV_per_atom": 57, "cohesive_energy_eV_per_atom": 3.45, "band_gap_eV": 1.15, "gap_is_direct": false, "least_direct_gap_eV": 1.27, "density_g_per_cm3": 4.05, "volume_Å3_per_atom": 16.23, "magnetic_order": "none", "dimensions_of_bonding": 3, "is_polar": false, "nearest_neighbours_Å": {"Cu–P": 2.51, "Mg–P": 2.51}, "neighbours": {"Mg": "4 P at 2.51 Å and 6 Cu at 2.90 Å [MgP₄ tetrahedron]", "Cu": "4 P at 2.51 Å and 6 Mg at 2.90 Å [CuP₄ tetrahedron]", "P": "4 Mg at 2.51 Å and 4 Cu at 2.51 Å [PMg₄Cu₄ cube]"}, "lowest_mixture_of_other_formulas": [{"formula": "Mg3P2", "space_group": "Ia-3", "share_of_atoms": 0.556, "formation_energy_eV_per_atom": -0.824, "structure_is_from": "the Materials Project"}, {"formula": "Cu2P", "space_group": "Fm-3m", "share_of_atoms": 0.333, "formation_energy_eV_per_atom": -0.123, "structure_is_from": "Alexandria"}, {"formula": "Cu", "share_of_atoms": 0.111}], "energy_above_that_mixture_meV_per_atom": 44}, "structure": {"cell": {"a": 5.797}, "sites": [["Mg", "4a", 0, 0, 0], ["Cu", "4b", 0.5, 0.5, 0.5], ["P", "4c", 0.25, 0.25, 0.25]], "relaxed_in": "r²SCAN", "before_relaxation": {"source": "a calculated one from the Alexandria database", "space_group": "F-43m", "cell": {"a": 5.83}, "sites": [["Mg", "4a", 0, 0, 0], ["Cu", "4b", 0.5, 0.5, 0.5], ["P", "4c", 0.25, 0.25, 0.25]]}}, "notes_on_the_results": {"notes": ["Through its 4 P, Mg shares edges with 6 Cu, and corners with 12 Mg (Mg–P–Mg 109°) and 4 Cu. Through its 4 P, Cu shares edges with 6 Mg, and corners with 4 Mg and 12 Cu (Cu–P–Cu 109°).", "The crystal lies 57 meV per atom above another structure of this formula, one from the Materials Project in space group Pnma. That structure has a formation energy of −0.511 eV per atom and 14.7 Å³ per atom, and is listed with 12 atoms in its primitive cell. On its own mesh of k-points, that structure's gap is 0.3 eV in r²SCAN (a full calculation, which looks between those k-points, may find it up to 1 eV narrower, or closed).", "No moments survive from a start with parallel spins.", "The band gap is indirect, from Γ to X. The least direct gap lies at Γ."]}, "run_times": {"relaxation_and_ground_state": ["The learned potential PET-MAD, first guess at the structure, which DFT may not use (3 atoms): 14 s on 4 vCPUs (AMD EPYC).", "r²SCAN single point, 2 runs (3 atoms): 5 s (9×9×9 k-mesh) and 6 s (6×6×6 k-mesh, spin-polarised) on 4 vCPUs (Intel Xeon).", "r²SCAN relaxation (3 atoms, 6×6×6 k-mesh, 4 steps): 5 s on 4 vCPUs (Intel Xeon).", "r²SCAN single point with band energies, 2 runs (3 atoms, 6×6×6 k-mesh): 4 s (bands at 13 k-points) and 5 s (bands at 46 k-points) on 4 vCPUs (Intel Xeon).", "Together these used 2.6 vCPU-minutes."]}}